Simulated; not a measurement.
{"formula": "Rb2SiP4O13", "space_group": "P-1", "property": "dielectric response", "method": {"name": "r²SCAN perturbation theory, at 0 K", "program": "dft", "known_error": "In our tests against measurements, in r²SCAN, electronic permittivities of main-group and closed-shell compounds were typically 4% too high (65 crystals), and static ones under 20 were 4% off (85, mostly measured at room temperature)."}, "notes": ["The indices and the reflectance, at normal incidence, hold well below the gap and above the vibrations, and the polarisability is by Clausius and Mossotti's relation. A single permittivity is a mean over directions, and the single index and the reflectance follow from the mean electronic permittivity. The principal indices are listed lowest first, and the birefringence is their spread.", "Tensors have x along a and y in the plane of a and b, and a Born tensor is that of the atom at its site's listed position, with a row for each direction of the field. An element's sites are numbered in the structure's order.", "The listed frequencies are harmonic, at Γ and transverse, with each degenerate set given once. Stability away from Γ wasn't calculated.", "The remaining notes are on the crystal's structure and ground state.", "The gap in r²SCAN is typically 20 to 30% too narrow, by our tests."], "values": {"static_permittivity": 5.92, "electronic_permittivity": 2.39, "ionic_permittivity": 3.53, "refractive_index": 1.54, "principal_refractive_indices": [1.534, 1.543, 1.556], "birefringence": 0.022, "reflectance_below_the_gap": 0.046, "electronic_polarisability_Å3_per_formula_unit": 21.1, "static_permittivity_tensor": [[5.48, -0.03, 0.11], [-0.03, 7.23, 0.05], [0.11, 0.05, 5.04]], "electronic_permittivity_tensor": [[2.4, -0.02, 0], [-0.02, 2.39, 0.02], [0, 0.02, 2.37]], "born_charges_e": [{"site": "Rb1", "mean": 1.28, "tensor": [[1.27, -0.02, 0.02], [-0.02, 1.12, -0.03], [-0.02, -0.01, 1.44]]}, {"site": "Rb2", "mean": 1.29, "tensor": [[1.3, -0.01, 0.01], [-0.01, 1.1, -0.03], [0.01, 0.04, 1.48]]}, {"site": "Si", "mean": 4.05, "tensor": [[4.7, 0.16, -0.58], [0.4, 4.38, 0.39], [0.1, 0.07, 3.07]]}, {"site": "P1", "mean": 3.45, "tensor": [[3.15, -0.23, 0.04], [-0.16, 3.99, -0.3], [-0.02, 0.21, 3.22]]}, {"site": "P2", "mean": 3.37, "tensor": [[3.21, -0.04, -0.09], [-0.5, 3.92, 0.33], [0.25, -0.33, 2.99]]}, {"site": "P3", "mean": 3.42, "tensor": [[3.58, -0.17, 0.42], [-0.1, 3.27, 0.19], [-0.04, 0.25, 3.41]]}, {"site": "P4", "mean": 3.35, "tensor": [[3.55, -0.23, 0.46], [-0.14, 3.25, -0.07], [-0.08, 0.17, 3.24]]}, {"site": "O1", "mean": -1.71, "tensor": [[-1.23, 0.75, 0.58], [0.9, -2.53, -0.87], [0.4, -0.5, -1.36]]}, {"site": "O2", "mean": -1.6, "tensor": [[-1.6, -0.56, 0.23], [-0.69, -2.13, 0.39], [0.09, 0.23, -1.07]]}, {"site": "O3", "mean": -1.65, "tensor": [[-1.4, -0.52, 0.01], [-0.53, -2.5, 0.14], [-0.12, 0.17, -1.04]]}, {"site": "O4", "mean": -1.66, "tensor": [[-2.37, 0.57, 0.46], [0.51, -1.36, -0.32], [0.35, -0.27, -1.26]]}, {"site": "O5", "mean": -1.65, "tensor": [[-2.09, -0.59, -0.49], [-0.64, -1.6, -0.38], [-0.44, -0.29, -1.25]]}, {"site": "O6", "mean": -1.29, "tensor": [[-1.08, -0.08, 0.16], [0.01, -1.3, 0.24], [0.1, 0.32, -1.5]]}, {"site": "O7", "mean": -1.67, "tensor": [[-2.35, 0.59, 0.46], [0.57, -1.37, -0.41], [0.36, -0.31, -1.3]]}, {"site": "O8", "mean": -1.41, "tensor": [[-1.24, 0.07, 0.02], [0.07, -1.2, -0.39], [0.1, -0.44, -1.8]]}, {"site": "O9", "mean": -1.67, "tensor": [[-2.1, -0.55, -0.53], [-0.58, -1.61, -0.34], [-0.42, -0.26, -1.3]]}, {"site": "O10", "mean": -1.34, "tensor": [[-1.14, 0.06, 0.27], [0.08, -1.19, 0.05], [0.27, 0.02, -1.68]]}, {"site": "O11", "mean": -1.61, "tensor": [[-1.36, 0.28, -0.78], [0.26, -1.46, 0.81], [-0.53, 0.57, -2.0]]}, {"site": "O12", "mean": -1.34, "tensor": [[-1.2, 0.05, -0.02], [0.05, -1.1, -0.24], [0.11, -0.31, -1.71]]}, {"site": "O13", "mean": -1.62, "tensor": [[-1.6, 0.47, -0.66], [0.52, -1.68, 0.83], [-0.48, 0.67, -1.58]]}], "infrared_active_frequencies_cm-1": [41, 54, 65, 86, 95, 99, 101, 109, 141, 155, 202, 206, 220, 232, 243, 256, 277, 290, 298, 321, 335, 337, 371, 388, 407, 412, 425, 437, 442, 457, 477, 513, 527, 543, 563, 573, 595, 607, 633, 674, 678, 723, 767, 777, 916, 952, 1016, 1038, 1047, 1058, 1065, 1078, 1151, 1242, 1261, 1291, 1314], "permittivity_that_each_adds": [0.24, 0.56, 0.08, 0.13, 0.09, 0.11, 0.36, 0.2, 0.07, 0.0, 0.0, 0.01, 0.04, 0.0, 0.0, 0.0, 0.01, 0.01, 0.01, 0.01, 0.01, 0.01, 0.0, 0.05, 0.04, 0.1, 0.01, 0.16, 0.06, 0.0, 0.39, 0.07, 0.02, 0.0, 0.01, 0.0, 0.01, 0.05, 0.01, 0.04, 0.07, 0.0, 0.04, 0.0, 0.12, 0.01, 0.0, 0.02, 0.06, 0.07, 0.04, 0.01, 0.0, 0.05, 0.0, 0.04, 0.0], "other_optical_frequencies_cm-1": [35, 47, 64, 64, 71, 73, 79, 80, 93, 98, 107, 138, 157, 200, 206, 220, 231, 246, 259, 277, 292, 298, 321, 334, 337, 370, 388, 407, 412, 424, 437, 442, 457, 478, 513, 528, 543, 563, 572, 596, 612, 633, 672, 692, 723, 777, 781, 919, 951, 1016, 1040, 1052, 1059, 1077, 1079, 1151, 1249, 1258, 1312, 1334], "highest_polar_longitudinal_frequency_cm-1": 1339}, "structure": {"cell": {"a": 4.865, "b": 7.73, "c": 15.182, "alpha": 84.41, "beta": 83.92, "gamma": 81.97}, "sites": [["Rb", "2i", 0.172, 0.2464, 0.4884], ["Rb", "2i", 0.226, 0.1883, 0.9704], ["Si", "2i", 0.0469, 0.4343, 0.2412], ["P", "2i", 0.1745, 0.9108, 0.6924], ["P", "2i", 0.1826, 0.8131, 0.2118], ["P", "2i", 0.3945, 0.7188, 0.8501], ["P", "2i", 0.4851, 0.5839, 0.3368], ["O", "2i", 0.0141, 0.1016, 0.7081], ["O", "2i", 0.0408, 0.2166, 0.2899], ["O", "2i", 0.0536, 0.653, 0.1933], ["O", "2i", 0.2036, 0.4871, 0.6715], ["O", "2i", 0.2196, 0.5812, 0.8266], ["O", "2i", 0.2303, 0.937, 0.134], ["O", "2i", 0.2965, 0.3582, 0.1555], ["O", "2i", 0.3029, 0.7934, 0.936], ["O", "2i", 0.3138, 0.448, 0.3096], ["O", "2i", 0.3214, 0.922, 0.6027], ["O", "2i", 0.3721, 0.8739, 0.77], ["O", "2i", 0.3846, 0.6497, 0.424], ["O", "2i", 0.4584, 0.7433, 0.2578]], "relaxed_in": "r²SCAN", "starting_structure": "a measured one from the Crystallography Open Database"}, "ground_state": {"method": "r²SCAN", "program": "dft", "energy_above_hull_meV_per_atom": 0, "magnetic_order": "none"}, "notes_on_the_results": {"notes": ["Of the 3.53 that the ions add to the mean permittivity, 0.56 comes from the vibration at 54 cm⁻¹ (kinetic energy 65% Rb, 23% O and 10% P), 0.39 from that at 477 cm⁻¹ (60% O, 21% Si and 19% P) and 0.36 from that at 101 cm⁻¹ (79% Rb and 14% O). The lowest vibration that adds 0.1 or more is at 41 cm⁻¹ (94% Rb), and adds 0.24. The polar vibrations' mean frequency, weighted by what each adds and taken over inverse squares, is 88 cm⁻¹.", "The lowest optical vibration's kinetic energy is 55% O and 33% P, and the highest one's 56% O and 44% P.", "The structure's symmetry forbids piezoelectricity."]}, "run_times": {"this_property": ["r²SCAN DFPT Γ-point phonons, permittivity and Born charges with their ground state (40 atoms, 20 k-points, further k-points of its own for the field's response): 3.8 min on 16 vCPUs (Intel Xeon)."]}}